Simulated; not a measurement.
{"formula": "Ba8Sb4H2O", "space_group": "I4/mmm", "property": "phonon spectrum", "method": {"name": "harmonic phonons by finite displacements in r²SCAN+rVV10", "program": "Our DFT code for the forces and phonopy 4.13 for the interpolation, with our own scripts for the force constants and sums", "known_error": "In our tests of r²SCAN, 11 of 136 crystals with a measured structure had an imaginary mode, and in 7 crystals whose lowest mode was at 20i to 73i cm⁻¹, VASP's lay within 9 cm⁻¹ of it."}, "notes": ["The force constants are from frozen waves at 4 distinct wavevectors, on a superlattice that is at least 10 Å across. One 10.5 Å across wasn't run, since it might have passed our limits on one calculation's memory, time or number of runs.", "The LO–TO splitting is from Born charges and ε∞ found by perturbation theory in our DFT code with r²SCAN.", "The optical frequencies at Γ are without the shift of the longitudinal modes.", "The zone's boundary is listed only where a wave doubles the cell.", "The dispersion's lines are in the reciprocal axes of the conventional cell, and run from Γ up to the wave that doubles the primitive cell. A point with * is interpolated, which is least sure for the lowest branches, and can make a real mode imaginary. At ζ = 0 the longitudinal modes have their shift for that direction. A mode with * that lies below the lowest calculated one may be the interpolation's own error.", "A negative frequency is an imaginary one.", "Wavevectors q are in the reciprocal axes of the conventional cell.", "The values leave out spin–orbit coupling.", "The remaining notes are on the crystal's structure and ground state.", "Without spin–orbit coupling, a narrow gap in r²SCAN+rVV10 of a compound of Sb, Te, Hg or Tl can be too wide as well as too narrow.", "With spin–orbit coupling a gap in r²SCAN+rVV10 is usually too narrow, so it needn't be nearer the real one than the gap without."], "caution": "Some of these results are doubtful; see the notes after them.", "values": {"has_imaginary_modes": true, "most_imaginary_frequency_cm-1": -93, "most_imaginary_at": "q = (1/2, 0, 1/2)", "highest_frequency_cm-1": 896, "optical_frequencies_at_gamma_cm-1": [-92, 25, 25, 36, 36, 52, 53, 54, 54, 55, 55, 59, 64, 64, 64, 72, 72, 78, 78, 81, 81, 83, 83, 90, 97, 101, 101, 104, 104, 104, 107, 124, 135, 149, 231, 231, 708, 708, 724, 724, 861, 879], "highest_longitudinal_frequency_at_gamma_cm-1": 896, "frequencies_at_zone_boundary_cm-1": {"q = (1/2, 0, 1/2)": [-93, 49, 49, 51, 52, 52, 54, 55, 55, 60, 60, 67, 67, 70, 71, 74, 79, 80, 85, 86, 86, 86, 87, 90, 91, 92, 95, 98, 98, 105, 106, 107, 107, 116, 118, 118, 142, 250, 379, 720, 720, 788, 788, 856, 856], "q = (0, 0, 1)": [-69, 15, 15, 16, 16, 31, 34, 40, 40, 49, 49, 52, 53, 60, 60, 61, 61, 73, 73, 78, 78, 79, 81, 81, 84, 84, 90, 97, 100, 101, 101, 104, 104, 125, 131, 135, 160, 231, 231, 708, 708, 724, 724, 861, 896], "q = (1/2, 1/2, 0)": [-54, 42, 43, 44, 46, 53, 54, 59, 60, 60, 60, 65, 68, 72, 73, 74, 75, 75, 76, 76, 80, 80, 83, 84, 84, 89, 89, 91, 94, 94, 103, 109, 121, 123, 126, 127, 172, 381, 381, 740, 740, 822, 822, 847, 847]}, "dispersion_cm-1": {"(ζ, 0, 0)": {"ζ = 0": [-92, 0, 0, 0, 25, 25, 36, 36, 52, 53, 54, 54, 55, 56, 59, 64, 64, 64, 72, 72, 78, 80, 81, 83, 83, 90, 95, 97, 101, 101, 104, 104, 107, 120, 124, 135, 149, 231, 251, 708, 724, 724, 743, 861, 879], "ζ = 1/4*": [-98, 32, 33, 41, 42, 44, 45, 51, 53, 58, 58, 60, 63, 64, 65, 71, 71, 74, 75, 79, 80, 82, 83, 87, 88, 91, 97, 99, 102, 102, 102, 108, 116, 120, 122, 127, 134, 240, 324, 712, 724, 752, 778, 859, 863], "ζ = 1/2*": [-93, 49, 49, 51, 52, 52, 53, 55, 55, 60, 61, 67, 67, 70, 71, 75, 79, 79, 85, 86, 86, 86, 89, 90, 91, 92, 95, 97, 98, 105, 105, 106, 107, 116, 118, 118, 142, 250, 379, 720, 720, 787, 787, 856, 856], "ζ = 1": [-69, 15, 15, 16, 16, 31, 34, 40, 40, 49, 49, 52, 53, 60, 60, 61, 61, 73, 73, 78, 78, 79, 81, 81, 84, 84, 90, 97, 100, 101, 101, 104, 104, 125, 131, 135, 160, 231, 231, 708, 708, 724, 724, 861, 896]}, "(ζ, ζ, 0)": {"ζ = 0": [-92, 0, 0, 0, 25, 25, 36, 36, 52, 53, 54, 54, 55, 56, 59, 64, 64, 64, 72, 72, 78, 80, 81, 83, 83, 90, 95, 97, 101, 101, 104, 104, 107, 120, 124, 135, 149, 231, 251, 708, 724, 724, 743, 861, 879], "ζ = 1/8*": [-97, 23, 23, 35, 39, 39, 40, 42, 51, 51, 57, 58, 59, 61, 65, 67, 68, 69, 74, 75, 80, 84, 85, 85, 86, 91, 97, 98, 102, 103, 105, 107, 109, 122, 123, 126, 140, 255, 282, 712, 727, 738, 765, 860, 868], "ζ = 1/4*": [-88, 39, 40, 43, 46, 47, 51, 54, 55, 59, 60, 65, 67, 67, 68, 72, 76, 77, 79, 80, 83, 87, 87, 88, 88, 91, 94, 94, 97, 100, 101, 112, 115, 119, 119, 126, 144, 311, 330, 723, 733, 771, 794, 856, 856], "ζ = 1/2": [-54, 42, 43, 44, 46, 53, 54, 59, 60, 60, 60, 65, 68, 72, 73, 74, 75, 75, 76, 76, 80, 80, 83, 84, 84, 89, 89, 91, 94, 94, 103, 109, 121, 123, 126, 127, 172, 381, 381, 740, 740, 822, 822, 847, 847]}, "(0, 0, ζ)": {"ζ = 0": [-69, 0, 0, 0, 25, 25, 36, 36, 52, 53, 54, 54, 55, 55, 61, 64, 64, 64, 72, 72, 78, 78, 81, 81, 83, 83, 90, 97, 101, 101, 104, 104, 107, 122, 132, 135, 160, 231, 231, 708, 708, 724, 724, 861, 896], "ζ = 1/2*": [-69, 8, 8, 17, 22, 22, 38, 38, 48, 51, 51, 52, 53, 58, 58, 63, 63, 73, 73, 74, 78, 78, 81, 81, 83, 83, 90, 97, 101, 101, 104, 104, 104, 124, 132, 135, 160, 231, 231, 708, 708, 724, 724, 861, 896], "ζ = 1": [-69, 15, 15, 16, 16, 31, 34, 40, 40, 49, 49, 52, 53, 60, 60, 61, 61, 73, 73, 78, 78, 79, 81, 81, 84, 84, 90, 97, 100, 101, 101, 104, 104, 125, 131, 135, 160, 231, 231, 708, 708, 724, 724, 861, 896]}}, "density_of_states": {"bin_width_cm-1": 50, "percent_of_modes": [11, 51, 17, 1, 1, 1, 1, 1, 0, 0, 0, 0, 0, 0, 5, 3, 2, 4], "percent_imaginary": 2.2}, "mean_frequency_cm-1": null, "zero_point_energy_meV_per_atom": null, "vibrational_entropy_J_per_K_mol_atoms": null, "isochoric_heat_capacity_J_per_K_mol_atoms": null}, "structure": {"cell": {"a": 5.182, "c": 37.761}, "sites": [["Ba", "4c", 0, 0.5, 0], ["Ba", "4d", 0, 0.5, 0.25], ["Ba", "4e", 0, 0, 0.0846], ["Ba", "4e", 0, 0, 0.3407], ["Sb", "4e", 0, 0, 0.1798], ["Sb", "4e", 0, 0, 0.433], ["O", "2a", 0, 0, 0], ["H", "4e", 0, 0, 0.2711]], "relaxed_in": "r²SCAN+rVV10", "starting_structure": "a calculated one from the Materials Project"}, "ground_state": {"method": "r²SCAN+rVV10", "program": "our DFT code", "energy_above_hull_meV_per_atom": 6, "magnetic_order": "none"}, "notes_on_the_results": {"notes": ["There are imaginary modes at 4 of the 4 wavevectors that were calculated. The lowest calculated mode is 93i cm⁻¹ at q = (1/2, 0, 1/2). It has 66% of its kinetic energy on O and 28% on Ba, and moves the atoms mostly along c. O moves furthest. So the crystal would distort at 0 K, unless zero-point motion prevents it. Heat can make such a structure stable, which harmonic phonons can't show.", "The sums over the modes don't count as values, since they need every mode to be real. With every imaginary mode, which is 2.2% of all, taken as a real one of the same size, the sums over the zone give a mean frequency of 185 cm⁻¹, a zero-point energy of 34.4 meV per atom, and at 298 K an entropy of 42.4 and a heat capacity of 22.3 J/(K·mol of atoms). The lowest gap in the spectrum runs from 172 to 231 cm⁻¹."]}, "run_times": {"this_property": ["Our DFT code, r²SCAN+rVV10 single point, 48 runs: from 13 s (15 atoms, 200 k-points) to 2.1 min (30 atoms, 100 k-points) on 16 vCPUs (AMD EPYC), summing to 55 min.", "Our DFT code, r²SCAN DFPT permittivity and Born charges with their ground state (15 atoms, 49 k-points, 200-point k-mesh for the density and further k-points of its own for the field's response): 92 s on 16 vCPUs (AMD EPYC).", "phonopy, phonon spectrum and thermal properties from given force constants (15 atoms): 3 s on 4 vCPUs (AMD EPYC).", "phonopy, phonon density of states from given force constants (15 atoms): 2 s on 4 vCPUs (AMD EPYC).", "phonopy, phonon dispersion from given force constants (15 atoms): 2 s on 4 vCPUs (AMD EPYC).", "Together these used 15 vCPU-hours."]}}